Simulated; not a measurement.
{"formula": "K7PbBi2B15O30", "space_group": "R32", "property": "band gap", "method": {"name": "HSE06, without phonons or spin–orbit coupling, but for the values that name the coupling", "program": "dft", "known_error": "In our tests on 56 compounds of Tl, Pb or Bi, HSE06 without spin–orbit coupling missed the measured gap by 0.5 eV on average, and was usually too wide."}, "notes": ["The change that spin–orbit coupling makes to the gap is from HSE06 made self-consistent with it.", "HSE06's band edges weren't searched for again with the coupling, so its gap with that may really be narrower.", "In our tests on 16 gaps under 4 eV, HSE06 with the coupling was 0.2 eV narrower than measured on average, and it can be 1 eV narrower in an ionic crystal.", "Coordinates of k are in the reciprocal axes of the conventional cell."], "caution": "The crystal's structure or ground state is in some doubt; see the notes after the results.", "structure": {"cell": {"a": 13.327, "c": 15.397}, "sites": [["K", "3a", 0, 0, 0], ["K", "9d", 0.4878, 0, 0], ["K", "9e", 0.4721, 0, 0.5], ["Pb", "3b", 0, 0, 0.5], ["Bi", "6c", 0, 0, 0.265], ["B", "9d", 0.7485, 0, 0], ["B", "18f", 0.083, 0.557, 0.2839], ["B", "18f", 0.0971, 0.5634, 0.7993], ["O", "18f", 0.0094, 0.8186, 0.0771], ["O", "18f", 0.0185, 0.4952, 0.2117], ["O", "18f", 0.034, 0.5974, 0.3432], ["O", "18f", 0.0493, 0.1434, 0.6265], ["O", "18f", 0.0579, 0.1766, 0.1958]], "relaxed_in": "r²SCAN", "starting_structure": "a calculated one from the Materials Cloud three-dimensional crystals database, as copied in the data set Massive Atomic Diversity"}, "values": {"band_gap_eV": 4.53, "gap_type": "indirect", "valence_top_at": "zone-boundary point k = (0, 1, 0.5)", "conduction_bottom_at": "zone-boundary point k = (0.5, 0, 0.5)", "least_direct_gap_eV": 4.69, "least_direct_gap_at": "zone-boundary point k = (0.5, 0.5, 0)", "band_gap_with_spin_orbit_eV": 3.92, "gap_type_with_spin_orbit": "direct, or nearly so", "least_direct_gap_with_spin_orbit_eV": 3.92}, "ground_state": {"method": "r²SCAN", "program": "dft", "energy_above_hull_meV_per_atom": 19, "band_gap_eV": 3.67, "band_gap_with_spin_orbit_eV": 3.09, "magnetic_order": "none"}, "notes_on_the_results": {"notes": ["The remaining notes are on the crystal's structure and ground state.", "The ground state's band edges weren't searched for again with spin–orbit coupling, so its gap with that may be too wide."]}, "run_times": {"this_property": ["HSE06 single point (55 atoms, 2×2×2 k-mesh): 27 s on 16 vCPUs (AMD EPYC).", "HSE06+SOC single point (55 atoms, 2×2×2 k-mesh): 1.9 min on 32 vCPUs (AMD EPYC).", "Together these used 70 vCPU-minutes."]}}